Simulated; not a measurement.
{"formula": "Cs2PaU3O12", "space_group": "R-3m", "property": "plasma frequency and Fermi velocity", "method": {"name": "r²SCAN", "program": "The DFT code and BoltzTraP2 26.3.1", "known_error": "In our tests on 28 metals, its plasma frequencies missed the measured ones by 13% in the median and were mostly too high, most of all in the magnets Fe and FeSn, at 1.7 and 2.6 times the measured."}, "notes": ["BoltzTraP2 interpolated the bands from 489 irreducible k-points. The sums over the Fermi surface are at 300 K, without spin–orbit coupling. The plasma frequency is Drude's, unscreened. All electrons are taken to have one mean free path λ, which isn't calculated. Correlations that make electrons heavier are left out.", "In reality an actinide's 5f bands are much changed by spin–orbit coupling and by correlation, which are left out, so these figures are only a rough guide wherever those bands reach the Fermi level.", "These are the figures of the magnetic order that is given, and can change much with that order.", "The remaining notes are on the crystal's structure and ground state.", "Few compounds of Pa have been made, so a missing competing phase is likelier than usual.", "r²SCAN can give a metal moments that are too large, or that the real one lacks, and can choose the wrong order."], "caution": "Some of these results are doubtful; see the notes after them.", "values": {"plasma_frequency_eV": 0.24, "rms_fermi_velocity_1e5_m_per_s": 0.27, "resistivity_times_mean_free_path_1e-16_ohm_m2": 243, "lowest_plasma_frequency_eV": 0.02, "highest_plasma_frequency_eV": 0.3, "resistivity_times_mean_free_path_along_best_axis_1e-16_ohm_m2": 163, "resistivity_times_mean_free_path_along_worst_axis_1e-16_ohm_m2": null, "spin_polarisation_of_current_percent": 100}, "structure": {"cell": {"a": 7.938, "c": 19.436}, "sites": [["Cs", "6c", 0, 0, 0.3764], ["Pa", "3a", 0, 0, 0], ["U", "9d", 0.5, 0, 0.5], ["O", "18h", 0.1268, 0.8732, 0.1866], ["O", "18h", 0.1303, 0.8697, 0.9369]], "relaxed_in": "r²SCAN", "starting_structure": "a calculated one from the Alexandria database"}, "ground_state": {"method": "r²SCAN", "program": "dft", "energy_above_hull_meV_per_atom": 10, "magnetic_order": "ferromagnetic", "kind_of_order_is_decided_in_this_method": false}, "notes_on_the_results": {"notes": ["The plasma frequency is 0.30 eV in the ab plane and 0.02 along c, with a root mean square of 0.24.", "The resistivity times λ is 163 × 10⁻¹⁶ Ω m² in the ab plane and 26000 along c, with a harmonic mean of 243. A product of over 999 isn't given as a value, since it is only rough, and the k-mesh's noise can make it far too low.", "The mean plasma frequency is 0.24 eV for the majority spin and 0.00 eV for the minority spin, which add in squares. In these sums the two spins have 0.60 and 0.00 states per eV and atom. With one relaxation time, the current's spin polarisation is 100%, in favour of the majority spin.", "A plasma frequency under 0.2 eV may be mostly the k-mesh's noise.", "The remaining notes are on the crystal's structure and ground state.", "The magnetic order is undecided, since the lowest states are too close to rank with confidence.", "The ground state's Fermi level lies less than 0.1 eV above a gap of about 1.9 eV, with 1 electron between them for every 18 atoms, and about 0.1 eV below a gap of about 0.7 eV, with 2 holes between them for every 18 atoms. r²SCAN puts the filled 5f levels of protactinium and uranium too high and the empty ones too low, which can close a gap, and then makes its magnetic order unreliable. Such salts are usually insulators, so the real crystal may well have a gap."]}, "run_times": {"this_property": ["r²SCAN single point with band energies, 7 runs (18 atoms, 400 k-points, spin-polarised): from 46 s (bands at 77 k-points) to 1.8 min (bands at 320 k-points) on 16 vCPUs, summing to 8.3 min.", "BoltzTraP2, band interpolation and Boltzmann transport, 4 runs (18 atoms, 3 bands): from 2 s (32 irreducible k-points) to 4 s (489 irreducible k-points) on 4 vCPUs (AMD EPYC), summing to 11 s.", "Together these used 2.2 vCPU-hours."]}}